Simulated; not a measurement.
{"formula": "BaIn7", "space_group": "P4/mmm", "property": "relaxed structure and formation energy", "method": {"name": "r²SCAN", "program": "dft", "known_error": "On alloys and other crystals with few anions or none in our tests, it missed measured formation enthalpies by 0.05 eV per atom and volumes by 1.5% on average. Its competing phases and elements may have used any of our builds. Put on one zero, their energies agreed within 0.13 meV per atom in nine of ten, but about one magnetic run in fifty ended in another state."}, "notes": ["A learned potential took the relaxation's first steps, and DFT finished it. No distortion of lower symmetry was looked for, except any that an order of spins or orbitals brings, so the crystal may be unstable against one.", "The hull is built from a list of measured and predicted phases of these elements, in the same method. Most of those were relaxed by a learned potential and then loosely by DFT, which in a few left the potential's cell as it was.", "The states at the Fermi level are averaged over about 0.1 eV.", "A label such as In1 counts that element's sites, in the structure's order.", "The formation energy is relative to bcc Ba and tetragonal In.", "Our list of phases has no other structure of this formula, so none was compared."], "values": {"formation_energy_eV_per_atom": -0.326, "energy_above_hull_meV_per_atom": 2, "cohesive_energy_eV_per_atom": 2.68, "band_gap_eV": 0.0, "states_at_fermi_level_per_eV_per_atom": 0.31, "unenhanced_sommerfeld_coefficient_mJ_per_K2_per_mol_of_atoms": 0.74, "density_g_per_cm3": 6.56, "volume_Å3_per_atom": 29.79, "magnetic_order": "none", "dimensions_of_bonding": 3, "is_polar": false, "nearest_neighbours_Å": {"In–In": 2.82, "Ba–In": 3.83}, "neighbours": {"Ba": "16 In (8 at 3.83 and 8 at 3.97 Å)", "In1": "8 In at 3.04 Å [cube]", "In2": "5 In (1 at 2.82 and 4 at 2.96 Å) and 4 Ba at 3.97 Å", "In3": "9 In (5 at 2.96 to 3.06 and 4 at 3.72 Å) and 2 Ba at 3.83 Å"}, "lowest_mixture_of_other_formulas": [{"formula": "BaIn4", "space_group": "I4/mmm", "share_of_atoms": 0.625, "formation_energy_eV_per_atom": -0.513, "structure_is_from": "the Materials Project"}, {"formula": "In", "space_group": "Cmce", "share_of_atoms": 0.375, "formation_energy_eV_per_atom": -0.019, "lies_below_the_elements_reference": true, "structure_is_by_analogy": true}], "energy_above_that_mixture_meV_per_atom": 2}, "structure": {"cell": {"a": 5.255, "c": 8.631}, "sites": [["Ba", "1a", 0, 0, 0], ["In", "1b", 0, 0, 0.5], ["In", "2h", 0.5, 0.5, 0.1634], ["In", "4i", 0, 0.5, 0.3225]], "relaxed_in": "r²SCAN", "before_relaxation": {"source": "a guess, made by putting other elements into another crystal's structure, and relaxing or resizing it with learned potentials", "space_group": "P4/mmm", "cell": {"a": 5.229, "c": 8.652}, "sites": [["Ba", "1a", 0, 0, 0], ["In", "1b", 0, 0, 0.5], ["In", "2h", 0.5, 0.5, 0.1616], ["In", "4i", 0, 0.5, 0.3213]]}}, "notes_on_the_results": {"notes": ["The relaxed crystal is itself among the listed phases, one built by analogy with a form of BaRhIn₆.", "No moments survive from a start with parallel spins."]}, "run_times": {"relaxation_and_ground_state": ["The learned potential PET-MAD, first guess at the structure, which DFT may not use (8 atoms): 13 s on 4 vCPUs (AMD EPYC).", "r²SCAN single point, 4 runs (8 atoms): from 7 s (128 k-points, light settings) to 16 s (384 k-points) on 4 vCPUs, summing to 43 s.", "r²SCAN relaxation (8 atoms, 150 k-points, 5 steps): 14 s on 4 vCPUs (AMD EPYC).", "r²SCAN relaxation (8 atoms, 384 k-points, 4 steps): 8 s on 16 vCPUs (AMD EPYC).", "r²SCAN single point with band energies (8 atoms, 192 k-points, bands at 108 k-points): 11 s on 16 vCPUs (AMD EPYC).", "Together these used 9.7 vCPU-minutes."]}}